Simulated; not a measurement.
{"formula": "ZrCr2", "space_group": "Fd-3m", "property": "relaxed structure and ground state", "method": {"name": "BEEF-vdW", "program": "VASP 6.6.1", "in_general": "The crystal is relaxed with density functional theory in VASP, a plane-wave PAW code, using BEEF-vdW, a nonlocal van der Waals functional that was trained on molecules, solids and surfaces, with spin. DFT starts from a learned potential's guess (PET-MAD or PET-OMat) where that lies near the starting structure, and from the starting structure too where the guess goes far. A few collinear magnetic orders are tried wherever a moment survives, and the relaxation keeps the starting symmetry unless such an order lowers it. All this is at 0 K, for perfectly ordered crystals, without zero-point energy, spin–orbit coupling or a Hubbard U. VASP gives the energies, forces and stresses, and our own optimiser moves the atoms and the cell, with the stress corrected for the finite cutoff."}, "structure": {"origin_choice": 2, "cell": {"a": 7.147}, "sites": [["Zr", "8a", 0.125, 0.125, 0.125], ["Cr", "16d", 0.5, 0.5, 0.5]], "relaxed_in": "BEEF-vdW", "starting_structure": "a measured one from the Crystallography Open Database", "before_relaxation": {"space_group": "Fd-3m", "origin_choice": 2, "cell": {"a": 7.215}, "sites": [["Zr", "8a", 0.125, 0.125, 0.125], ["Cr", "16d", 0.5, 0.5, 0.5]]}}, "values": {"volume_Å3_per_atom": 15.21, "density_g_per_cm3": 7.1, "formation_energy_eV_per_atom": -0.022, "band_gap_eV": 0.0, "magnetic_order": "none"}, "measured": ["Measured at an unlisted temperature: a = 7.215 Å (Doklady Akademii Nauk SSSR 161, 1378, 1965; COD 1524738). The relaxed volume is 2.8% smaller."], "notes_on_the_results": {"notes": ["Relaxed ZrCr₂: space group Fd-3m, 6 atoms in the primitive cell, 15.21 Å³ per atom, 7.10 g/cm³", "Neighbours: Zr has 12 Cr at 2.96 Å and 4 Zr at 3.09 Å. Cr has 6 Cr at 2.53 Å and 6 Zr at 2.96 Å [icosahedron].", "Formation energy: −0.022 eV per atom, from hcp Zr (space group P6_3/mmc) and antiferromagnetic bcc Cr (space group Im-3m).", "Magnetism: no moments. No lower state came from starting with parallel or opposed spins.", "Band gap (BEEF-vdW): none, so it is a metal. The density of states at the Fermi level, averaged over about 0.1 eV, is 0.63 per eV per atom."]}, "run_times": {"this_calculation": ["VASP, BEEF-vdW single point, 15 runs: from 26 s (6 atoms, 7×7×7 k-mesh, light settings) to 9.2 min (12 atoms, 256 k-points, spin-polarised, light settings) on 16 vCPUs, summing to 50 min.", "The learned potential PET-OMat, finite-difference Hessian to precondition DFT's relaxation, 4 runs (6 atoms): 7 to 8 s each on 4 vCPUs (Intel Xeon), summing to 29 s.", "VASP, BEEF-vdW relaxation, 4 runs (6 atoms, 6×6×6 k-mesh): from 77 s (3 steps) to 15 min (spin-polarised, 6 steps) on 16 vCPUs, summing to 29 min.", "VASP, BEEF-vdW single point with band energies (6 atoms, 8×8×8 k-mesh, bands at 68 k-points): 98 s on 16 vCPUs (AMD EPYC).", "Together these used 21 vCPU-hours."]}}